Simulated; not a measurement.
{"material": "amorphous B₆₀C₄₀ at 1.830 g/cm³", "nominal_atomic_percent": {"B": 60.0, "C": 40.0}, "how_its_cells_were_made": "Learned potentials (NEPs) cooled 6 melts of about 100 atoms (starting temperature 3100 to 3400 K) at 6.8 to 7.4 K/ps, at the stated density. Of several coolings of each, the amorphous one of lowest energy was annealed by the learned potential PET-MAD. The amorphous ones were 6 from NEP89. VASP, in r²SCAN+rVV10 without spin, then relaxed each glass's atoms at 0 K. Springs hindered gas molecules from forming while it was hot. The density is an input. So fast a quench leaves far more dangling bonds than a real film has, and the composition may really crystallise or unmix.", "cell": "Number 2 of 6. One cell's values scatter about the glass's.", "atoms_in_the_cell": {"B": 60, "C": 40}, "structure": {"method": "A learned potential's quench, last relaxed in r²SCAN+rVV10 by our DFT code.", "cubic_cell_side_angstrom": 10.081, "positions_angstrom": {"B": [[8.08, 8.92, 6.52], [9.34, 8.88, 1.25], [8.9, 0.71, 8.45], [8.1, 3.11, 7.83], [7.1, 9.09, 2.0], [9.11, 6.15, 8.5], [2.03, 2.37, 1.45], [8.28, 5.8, 4.06], [6.04, 9.36, 5.61], [2.12, 0.82, 5.48], [1.4, 3.27, 6.37], [7.16, 2.09, 5.14], [5.7, 7.41, 3.87], [6.42, 3.78, 9.76], [3.42, 8.71, 4.88], [5.07, 4.14, 1.87], [0.82, 4.92, 4.28], [4.25, 0.66, 1.26], [5.83, 0.93, 5.5], [8.58, 9.11, 8.1], [2.54, 0.8, 8.92], [9.89, 4.23, 8.63], [9.53, 5.22, 6.27], [9.76, 6.35, 0.9], [5.31, 5.8, 3.8], [7.14, 0.24, 4.41], [2.3, 2.87, 3.9], [1.67, 9.68, 1.47], [9.93, 1.18, 0.16], [5.35, 0.98, 2.56], [4.44, 1.37, 4.21], [6.01, 3.53, 7.75], [6.99, 6.22, 1.79], [6.7, 4.71, 3.76], [7.96, 0.72, 9.99], [6.78, 5.6, 6.39], [1.0, 7.28, 2.67], [8.24, 8.32, 9.64], [2.83, 6.08, 4.21], [5.38, 9.96, 4.03], [9.05, 3.64, 5.5], [1.52, 4.82, 2.17], [0.54, 1.87, 7.73], [0.16, 9.29, 8.3], [8.45, 6.96, 2.85], [5.19, 2.69, 3.42], [1.09, 9.98, 9.51], [4.66, 4.01, 5.92], [3.09, 4.71, 5.36], [5.32, 2.57, 5.21], [2.47, 0.5, 7.23], [2.98, 10.06, 0.33], [9.43, 6.73, 6.97], [7.52, 7.52, 4.27], [9.8, 8.35, 7.05], [0.81, 5.85, 7.19], [4.02, 1.01, 9.72], [5.28, 1.84, 0.29], [1.48, 8.4, 6.61], [2.84, 0.4, 3.12]], "C": [[7.44, 4.87, 9.66], [5.68, 4.64, 6.85], [3.9, 3.9, 2.94], [8.37, 2.53, 6.22], [2.47, 9.45, 6.02], [9.08, 1.94, 7.5], [2.62, 0.92, 1.66], [6.98, 7.66, 2.68], [0.91, 2.57, 0.31], [1.96, 8.49, 2.49], [8.71, 6.84, 9.8], [6.77, 6.02, 4.83], [8.34, 4.7, 8.44], [2.8, 1.44, 4.23], [7.63, 8.9, 5.13], [2.71, 6.32, 5.71], [2.45, 3.54, 2.39], [9.67, 7.51, 2.03], [7.86, 9.36, 0.66], [0.49, 4.97, 0.96], [3.99, 4.95, 3.99], [6.76, 2.62, 8.59], [6.59, 0.15, 2.92], [0.29, 9.94, 0.88], [6.0, 5.23, 2.42], [1.88, 6.86, 6.64], [6.51, 3.16, 4.14], [4.99, 8.55, 4.72], [6.74, 1.62, 9.64], [5.36, 3.33, 0.63], [7.66, 5.97, 0.37], [0.57, 4.3, 7.26], [8.18, 5.67, 7.14], [9.39, 4.86, 4.68], [1.77, 3.82, 4.98], [1.18, 1.71, 9.17], [1.57, 1.68, 6.6], [1.55, 5.96, 3.29], [0.37, 3.93, 0.02], [2.78, 8.95, 3.46]]}}, "density": {"method": "It's an input.", "g_per_cm3": 1.83}, "pressure": {"method": "The static pressure at that density, in r²SCAN+rVV10 by our DFT code.", "known_error": "It was within 1.5 GPa of VASP's in 19 films. It depends on the quench, and isn't a prediction of a deposited film's stress.", "gpa": -3.8}, "thermal_conductivity": {"method": "Calculated by the harmonic theory of Allen and Feldman, in r²SCAN+rVV10 without spin, by our plane-wave PAW DFT code. That relaxed the cell's atoms again at its volume, to 0.003 eV/Å, and found its force constants by perturbation theory, at 500 eV and the k-point (¼, ¼, ¼). They were interpolated to 4×4×4 wavevectors. The long-ranged forces of the Born charges are left out in this cell, where the filled and empty levels at that k-point, which may be a defect's, lie within 0.5 eV, and the levels there are smeared by 0.05 eV. A mode's diffusivity sums its couplings to the others by the heat flux, and we gave that sum's delta function a Gaussian's standard deviation of 2.2 meV, which is four spacings of the lower half of the modes. The modes have Bose–Einstein statistics, and the structure is frozen at every temperature. Anharmonicity, the long free paths of sound waves, any electrons' heat and a film's interfaces are left out.", "known_error": "It failed its check, and can read far too low. For 17 films of silicon nitride, silicon and carbon at room temperature, it gave a median 0.7 of the measured value, and 0.4 to 1.0 for eight in ten. It told them apart no better than one constant does. Hydrogenated silicon came out at a third of the measured value, and a bulk diamond-like carbon at under a tenth. Three carbon films read 0.8 to 1.5 at room temperature, and 0.4 to 0.9 at 100 K.", "cautions": ["Some of these results are doubtful; see the notes after them."], "at_300_k_w_per_m_k": 1.28, "along_x_y_and_z_at_300_k_w_per_m_k": [1.08, 1.41, 1.34], "by_temperature_w_per_m_k": {"100 K": 0.365, "150 K": 0.635, "200 K": 0.889, "250 K": 1.1, "300 K": 1.28, "400 K": 1.52, "500 K": 1.67, "600 K": 1.77}, "notes_on_the_results": {"cautions": ["In this cell, halving or doubling the Gaussian changes the value at 100 K by 19%."]}}, "notes_on_the_results": {"remarks": ["The cells that count have small voids, as 3% of their volume lies over 2.5 Å from any atom."]}, "run_times": ["r²SCAN+rVV10 relaxation, perturbation theory and Allen–Feldman sums in our DFT code (100 atoms): 322 s on 16 vCPUs (AMD EPYC)."]}